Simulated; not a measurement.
{"formula": "BaSrCa", "space_group": "Fmm2", "property": "relaxed structure and formation energy", "method": {"name": "r²SCAN", "program": "dft", "known_error": "On alloys and other crystals with few anions or none in our tests, it missed measured formation enthalpies by 0.05 eV per atom and volumes by 1.5% on average. Its competing phases and elements may have used any of our builds. Put on one zero, their energies agreed within 0.13 meV per atom in nine of ten, but about one magnetic run in fifty ended in another state."}, "notes": ["A learned potential took the relaxation's first steps, and DFT finished it. No distortion of lower symmetry was looked for, except any that an order of spins or orbitals brings, so the crystal may be unstable against one.", "The hull is built from a list of measured and predicted phases of these elements, in the same method. Most of those were relaxed by a learned potential and then loosely by DFT, which in a few left the potential's cell as it was.", "The states at the Fermi level are averaged over about 0.1 eV.", "The formation energy is relative to bcc Ba, fcc Sr (ferromagnetic in r²SCAN, unlike the real metal; the moments lower that metal by about 8 meV per Sr atom) and fcc Ca."], "caution": "Some of these results are doubtful; see the notes after them.", "values": {"formation_energy_eV_per_atom": 0.013, "energy_above_hull_meV_per_atom": 26, "cohesive_energy_eV_per_atom": 1.96, "band_gap_eV": 0.0, "states_at_fermi_level_per_eV_per_atom": 1.2, "unenhanced_sommerfeld_coefficient_mJ_per_K2_per_mol_of_atoms": 2.84, "density_g_per_cm3": 2.64, "volume_Å3_per_atom": 55.56, "magnetic_order": "antiferromagnetic", "kind_of_order_is_decided_in_this_method": true, "net_moment_μB_per_formula_unit": 0.0, "dimensions_of_bonding": 3, "is_polar": true, "nearest_neighbours_Å": {"Sr–Ca": 4.11, "Ba–Ca": 4.24}, "neighbours": {"Ba": "4 Ca (2 at 4.24 and 2 at 4.26 Å), 4 Ba at 4.27 Å and 4 Sr (2 at 4.49 and 2 at 4.51 Å) [cuboctahedron]", "Sr": "4 Ca (2 at 4.11 and 2 at 4.14 Å), 4 Sr at 4.27 Å and 4 Ba (2 at 4.49 and 2 at 4.51 Å) [cuboctahedron]", "Ca": "4 Sr (2 at 4.11 and 2 at 4.14 Å), 4 Ba (2 at 4.24 and 2 at 4.26 Å) and 4 Ca at 4.27 Å [cuboctahedron]"}, "lowest_mixture_of_other_formulas": [{"formula": "Sr2Ca", "space_group": "P-3m1", "share_of_atoms": 0.423, "formation_energy_eV_per_atom": -0.01, "structure_is_from": "our own calculations"}, {"formula": "Ba13Sr2", "space_group": "P-1", "share_of_atoms": 0.385, "formation_energy_eV_per_atom": -0.022, "structure_is_from": "Alexandria"}, {"formula": "Ca", "share_of_atoms": 0.192}], "energy_above_that_mixture_meV_per_atom": 26}, "structure": {"cell": {"a": 6.017, "b": 6.072, "c": 18.249}, "sites": [["Ba", "4a", 0, 0, 0], ["Sr", "4a", 0, 0, 0.3175], ["Ca", "4a", 0, 0, 0.6637]], "relaxed_in": "r²SCAN", "before_relaxation": {"source": "a calculated one from the Alexandria database", "space_group": "Fmm2", "cell": {"a": 5.064, "b": 6.461, "c": 19.237}, "sites": [["Ba", "4a", 0, 0, 0], ["Sr", "4a", 0, 0, 0.3233], ["Ca", "4a", 0, 0, 0.6638]]}}, "notes_on_the_results": {"notes": ["The crystal's relaxation moved far from the starting structure.", "The crystal's structure is within 0.1 Å of space group I4mm.", "Another structure of this formula, one from Alexandria in space group Imm2, lies 8 meV per atom above the crystal.", "Only some starts reach its moments, and DFT often gives such a metal moments that the real one lacks, so this one's may not be real.", "In its magnetic order, a distortion strains the crystal by up to 0.5%, which is averaged out in the structure that is given."]}, "run_times": {"relaxation_and_ground_state": ["The learned potential PET-MAD, first guess at the structure, which DFT may not use (3 atoms): 8 s on 4 vCPUs (Intel Xeon).", "r²SCAN single point, 9 runs: from 8 s (3 atoms, 189 k-points, light settings) to 43 s (3 atoms, 189 k-points, spin-polarised, light settings) on 4 vCPUs (Intel Xeon), summing to 3.0 min.", "r²SCAN single point (6 atoms, 100 k-points, spin-polarised, light settings): 21 s on 16 vCPUs (Intel Xeon).", "r²SCAN relaxation, 5 runs (3 atoms, 243 k-points): from 13 s (2 steps) to 2.4 min (spin-polarised, 11 steps) on 4 vCPUs (Intel Xeon), summing to 6.3 min.", "r²SCAN relaxation, 5 runs: from 50 s (3 atoms, 1,512 k-points, 7 steps) to 4.0 min (6 atoms, 128 k-points, spin-polarised, 10 steps) on 16 vCPUs (Intel Xeon), summing to 13 min.", "r²SCAN single point with band energies (6 atoms, 300 k-points, bands at 346 k-points, spin-polarised): 2.0 min on 16 vCPUs (Intel Xeon).", "Together these used 4.8 vCPU-hours."]}}